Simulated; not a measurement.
{"formula": "BaSrAuZn", "space_group": "F-43m", "property": "relaxed structure and formation energy", "method": {"name": "r²SCAN", "program": "dft", "known_error": "On alloys and other crystals with few anions or none in our tests, it missed measured formation enthalpies by 0.05 eV per atom and volumes by 1.5% on average. Its competing phases and elements may have used any of our builds. Put on one zero, their energies agreed within 0.13 meV per atom in nine of ten, but about one magnetic run in fifty ended in another state."}, "notes": ["A learned potential took the relaxation's first steps, and DFT finished it. No distortion of lower symmetry was looked for, except any that an order of spins or orbitals brings, so the crystal may be unstable against one.", "The values with spin–orbit coupling rest on a further run, with no atom moved. All the others leave it out.", "The hull is built from a list of measured and predicted phases of these elements, in the same method. Most of those were relaxed by a learned potential and then loosely by DFT, which in a few left the potential's cell as it was.", "In our tests the cohesive energies of 22 transition metals missed by 0.4 eV per atom on average, and a compound carries its elements' errors in proportion.", "The states at the Fermi level are averaged over about 0.1 eV.", "The formation energy is relative to bcc Ba, fcc Sr (ferromagnetic in r²SCAN, unlike the real metal; the moments lower that metal by about 8 meV per Sr atom), fcc Au and hcp Zn.", "Our list of phases has no other structure of this formula, so none was compared."], "structure": {"cell": {"a": 7.878}, "sites": [["Ba", "4a", 0, 0, 0], ["Sr", "4b", 0.5, 0.5, 0.5], ["Au", "4c", 0.25, 0.25, 0.25], ["Zn", "4d", 0.75, 0.75, 0.75]], "relaxed_in": "r²SCAN", "before_relaxation": {"source": "a calculated one from the Alexandria database", "space_group": "F-43m", "cell": {"a": 7.945}, "sites": [["Ba", "4a", 0, 0, 0], ["Sr", "4b", 0.5, 0.5, 0.5], ["Au", "4c", 0.25, 0.25, 0.25], ["Zn", "4d", 0.75, 0.75, 0.75]]}}, "values": {"formation_energy_eV_per_atom": -0.427, "energy_above_hull_meV_per_atom": 88, "cohesive_energy_eV_per_atom": 2.61, "band_gap_eV": 0.0, "states_at_fermi_level_per_eV_per_atom": 0.88, "unenhanced_sommerfeld_coefficient_mJ_per_K2_per_mol_of_atoms": 2.07, "density_g_per_cm3": 6.62, "volume_Å3_per_atom": 30.56, "magnetic_order": "none", "formation_energy_with_spin_orbit_eV_per_atom": -0.424, "band_gap_with_spin_orbit_eV": 0.0, "states_at_fermi_level_with_spin_orbit_per_eV_per_atom": 0.87, "dimensions_of_bonding": 3, "is_polar": false, "nearest_neighbours_Å": {"Ba–Au": 3.41, "Ba–Zn": 3.41, "Sr–Au": 3.41}, "neighbours": {"Ba": "4 Au at 3.41 Å, 4 Zn at 3.41 Å and 6 Sr at 3.94 Å", "Sr": "4 Au at 3.41 Å, 4 Zn at 3.41 Å and 6 Ba at 3.94 Å", "Au": "4 Sr at 3.41 Å and 4 Ba at 3.41 Å", "Zn": "4 Ba at 3.41 Å and 4 Sr at 3.41 Å"}, "shortest_distances_of_other_pairs_Å": {"Au–Zn": 3.94}, "lowest_mixture_of_other_formulas": [{"formula": "Ba2Zn3", "space_group": "Immm", "share_of_atoms": 0.417, "formation_energy_eV_per_atom": -0.215, "structure_is_from": "Alexandria"}, {"formula": "Ba2Sr3Au4", "space_group": "P2_1/c", "share_of_atoms": 0.375, "formation_energy_eV_per_atom": -0.75, "structure_is_from": "Alexandria"}, {"formula": "Sr3Au2", "space_group": "R-3", "share_of_atoms": 0.208, "formation_energy_eV_per_atom": -0.693, "structure_is_from": "the Materials Project"}], "energy_above_that_mixture_meV_per_atom": 88}, "notes_on_the_results": {"notes": ["No lower state came from starting with parallel or opposed spins."]}, "run_times": {"relaxation_and_ground_state": ["The learned potential PET-MAD, first guess at the structure, which DFT may not use (4 atoms): 10 s on 4 vCPUs (AMD EPYC).", "r²SCAN single point, 9 runs: from 8 s (4 atoms, 7×7×7 k-mesh, light settings) to 46 s (8 atoms, 256 k-points, spin-polarised, light settings) on 4 vCPUs (Intel Xeon), summing to 2.7 min.", "r²SCAN relaxation, 2 runs (4 atoms, 4 steps): 15 s (7×7×7 k-mesh) and 25 s (12×12×12 k-mesh) on 4 vCPUs (Intel Xeon).", "r²SCAN single point with band energies (4 atoms, 7×7×7 k-mesh, bands at 72 k-points): 13 s on 4 vCPUs (Intel Xeon).", "r²SCAN single point with density of states (4 atoms, 11×11×11 k-mesh): 21 s on 4 vCPUs (Intel Xeon).", "r²SCAN+SOC single point with density of states (4 atoms, 11×11×11 k-mesh): 14 s on 16 vCPUs (Intel Xeon).", "Together these used 20 vCPU-minutes."]}}